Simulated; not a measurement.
{"formula": "OsF5", "space_group": "P2_1/c", "property": "magnetic ground state among collinear orders", "method": {"name": "r²SCAN+rVV10", "program": "dft", "known_error": "On insulators without a U in our tests, it told rightly whether a magnet has a net moment or is an antiferromagnet in 124 of 135, missed measured ordered moments by 0.4 μB on average, and gave an order to 9 of 22 that really have none. Its competing phases and elements may have used any of our builds. Put on one zero, their energies agreed within 0.13 meV per atom in nine of ten, but about one magnetic run in fifty ended in another state."}, "notes": ["The moments are spins alone, and a site's is that within a sphere whose radius is about 0.4 of its atom's shortest bond. That holds only a third to three quarters of a 4d or 5d ion's spin.", "A label such as Os1 counts that element's sites, in the structure's order.", "The values with spin–orbit coupling rest on a further run, with no atom moved and the spins started along c. All the others leave it out.", "Without a U, the gap in r²SCAN+rVV10 of a compound with moments on an open d shell can be several times too narrow.", "With spin–orbit coupling a gap in r²SCAN+rVV10 is usually too narrow, so it needn't be nearer the real one than the gap without.", "The magnetic orders were compared without spin–orbit coupling, which is strong on Os, and can change which is lowest."], "caution": "Some of these results are doubtful; see the notes after them.", "structure": {"cell": {"a": 5.315, "b": 9.738, "c": 12.173, "beta": 99.02}, "sites": [["Os", "4e", 0.0023, 0.2426, 0.4974], ["Os", "4e", 0.3142, 0.5011, 0.7052], ["F", "4e", 0.022, 0.5776, 0.7468], ["F", "4e", 0.0949, 0.6677, 0.1406], ["F", "4e", 0.0977, 0.1606, 0.1443], ["F", "4e", 0.1957, 0.0945, 0.5496], ["F", "4e", 0.2073, 0.59, 0.5552], ["F", "4e", 0.2792, 0.1674, 0.9529], ["F", "4e", 0.2822, 0.6716, 0.9514], ["F", "4e", 0.3965, 0.0867, 0.3386], ["F", "4e", 0.415, 0.5799, 0.3505], ["F", "4e", 0.5011, 0.6542, 0.7503]], "relaxed_in": "r²SCAN+rVV10", "starting_structure": "a calculated one from the Materials Project"}, "values": {"magnetic_order": "ferrimagnetic", "kind_of_order_is_decided_in_this_method": true, "net_moment_μB_per_formula_unit": 0.0, "site_moments_μB": {"Os1": 1.27, "Os2": -1.27, "F1": -0.17, "F2": 0.16, "F4": 0.17, "F6": 0.17, "F7": 0.19, "F8": -0.17, "F9": -0.18, "F10": -0.16}, "with_spin_orbit": {"sizes_of_spin_moments_μB": {"Os": 1.23, "F": {"from": 0.0, "to": 0.18}}}, "without_it_on_the_same_k_points": {"sizes_of_spin_moments_μB": {"Os": 1.27, "F": {"from": 0.0, "to": 0.19}}}, "list_of_orders": [{"order": "the ground state's order (spins opposed in all of the Os1–Os2 pairs at 3.72 Å, all at 3.76 Å, none of the Os1–Os1 pairs at 4.72 Å, all of the Os1–Os2 pairs at 4.78 Å and all at 5.26 Å)", "energy_meV_per_magnetic_atom": -21}, {"order": "spins opposed in all of the Os1–Os2 pairs at 3.72 Å, all at 3.76 Å, all of the Os1–Os1 pairs at 4.72 Å, half of the Os1–Os2 pairs at 4.78 Å and half at 5.26 Å", "energy_meV_per_magnetic_atom": -21}, {"order": "spins opposed in all of the Os1–Os2 pairs at 3.72 Å, all at 3.76 Å, none of the Os1–Os1 pairs at 4.72 Å, all of the Os1–Os2 pairs at 4.78 Å and none at 5.26 Å", "energy_meV_per_magnetic_atom": -21}, {"order": "parallel spins", "energy_meV_per_magnetic_atom": 0}]}, "ground_state": {"method": "r²SCAN+rVV10", "program": "dft", "energy_above_hull_meV_per_atom": 0}, "notes_on_the_results": {"notes": ["By their coarse meshes of k-points, the list's energies can be several meV off.", "Some of its opposed spins lie within one molecule or ion, so they may only be paired there, with no long-range order.", "Its opposed Os moments are equal, as in an antiferromagnet, and it counts as ferrimagnetic only because no symmetry relates their sites. Spins are opposed in all of the Os1–Os2 pairs at 3.72 Å and in all at 3.76 Å.", "This is the lowest state found from 54 collinear starts. The list's distances and energies, per Os, are from rougher runs with fewer k-points, on the structure relaxed from parallel spins. With the two compared states relaxed and with the full k-points, this state lies 23 meV per Os below parallel spins. The list leaves out further states, from −20 up.", "The ground state's band edges weren't searched for again with spin–orbit coupling, so its gap with that may be too wide."]}}